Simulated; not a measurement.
{"formula": "Sr2LaPd4Ge4", "space_group": "Immm", "property": "plasma frequency and Fermi velocity", "method": {"name": "r²SCAN", "program": "The DFT code and BoltzTraP2 26.3.1", "known_error": "In our tests on 28 metals, its plasma frequencies missed the measured ones by 13% in the median and were mostly too high, most of all in the magnets Fe and FeSn, at 1.7 and 2.6 times the measured."}, "notes": ["BoltzTraP2 interpolated the bands from 1056 irreducible k-points. The sums over the Fermi surface are at 300 K, without spin–orbit coupling. The plasma frequency is Drude's, unscreened. All electrons are taken to have one mean free path λ, which isn't calculated. Correlations that make electrons heavier are left out."], "values": {"plasma_frequency_eV": 3.72, "rms_fermi_velocity_1e5_m_per_s": 5.01, "resistivity_times_mean_free_path_1e-16_ohm_m2": 18.7, "lowest_plasma_frequency_eV": 2.19, "highest_plasma_frequency_eV": 4.35, "resistivity_times_mean_free_path_along_best_axis_1e-16_ohm_m2": 13.5, "resistivity_times_mean_free_path_along_worst_axis_1e-16_ohm_m2": 52.9}, "structure": {"cell": {"a": 4.344, "b": 4.398, "c": 24.999}, "sites": [["Sr", "4i", 0, 0, 0.3535], ["La", "2b", 0, 0.5, 0.5], ["Pd", "4i", 0, 0, 0.0982], ["Pd", "4j", 0.5, 0, 0.2491], ["Ge", "4i", 0, 0, 0.1993], ["Ge", "4j", 0.5, 0, 0.4509]], "relaxed_in": "r²SCAN", "starting_structure": "a calculated one from the Open Quantum Materials Database"}, "ground_state": {"method": "r²SCAN", "program": "dft", "energy_above_hull_meV_per_atom": 0, "magnetic_order": "none"}, "notes_on_the_results": {"notes": ["The plasma frequency is 4.35 eV along a, 4.22 along b and 2.19 along c, with a root mean square of 3.72. On their own k-mesh, these sums have 0.46 states per eV and atom at the Fermi level.", "The resistivity times λ is 13.5 × 10⁻¹⁶ Ω m² along a, 14.7 along b and 52.9 along c, with a harmonic mean of 18.7."]}, "run_times": {"this_property": ["r²SCAN single point with band energies, 7 runs (11 atoms, 200 k-points): from 13 s (bands at 75 k-points) to 40 s (bands at 1,056 k-points) on 16 vCPUs (AMD EPYC), summing to 3.2 min.", "BoltzTraP2, band interpolation and Boltzmann transport, 4 runs (11 atoms): from 4 s (8 bands, 75 irreducible k-points) to 7 s (9 bands, 1,056 irreducible k-points) on 4 vCPUs (AMD EPYC), summing to 19 s.", "Together these used 52 vCPU-minutes."]}}